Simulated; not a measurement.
{"formula": "LiTl2PaSe4", "space_group": "P2/m", "property": "refractive index and optical absorption", "method": {"name": "r²SCAN with spin–orbit coupling, by independent particles, with the shift that would give HSE06's gap without the coupling, and without excitons, local fields or phonons", "program": "dft", "known_error": "In our tests it missed 15 measured gaps of compounds of Tl, Pb or Bi by 0.4 eV on average, mostly too low, and eight refractive indices were 4% too high."}, "notes": ["Each transition is smeared by 0.1 eV, which limits how well an onset is placed.", "r²SCAN misplaces the f levels of Pa, so the transitions from or to them are unreliable.", "The remaining notes are on the crystal's structure and ground state.", "Few compounds of Pa have been made, so a missing competing phase is likelier than usual.", "Without spin–orbit coupling, a narrow gap in r²SCAN+rVV10 of a compound of Sb, Te, Hg or Tl can be too wide as well as too narrow.", "With spin–orbit coupling a gap in r²SCAN+rVV10 is usually too narrow, so it needn't be nearer the real one than the gap without."], "caution": "Some of these results are doubtful; see the notes after them.", "values": {"refractive_index_at_long_wavelengths": 2.8, "electronic_permittivity": 7.82, "refractive_index_at_589_nm": 3.19, "refractive_index_at_589_nm_by_polarisation": {"at 30° from a": 2.97, "along b": 3.1, "at 13° from c": 3.49}, "birefringence_at_long_wavelengths": 0.343, "birefringence_at_589_nm": 0.525, "abbe_number": null, "onset_of_direct_absorption_at_1_per_μm_eV": 2.08, "onset_above_band_gap_eV": 0.87, "onset_of_direct_absorption_at_10_per_μm_eV": 2.69, "direct_absorption_at_589_nm_per_μm": 1.3, "efficiency_of_an_ideal_solar_cell_0.5_μm_thick_by_direct_absorption_percent": 10.9}, "structure": {"cell": {"a": 6.815, "b": 4.198, "c": 7.999, "beta": 106.97}, "sites": [["Li", "1a", 0, 0, 0], ["Tl", "1f", 0, 0.5, 0.5], ["Tl", "1g", 0.5, 0, 0.5], ["Pa", "1e", 0.5, 0.5, 0], ["Se", "2m", 0.2663, 0, 0.7993], ["Se", "2n", 0.2489, 0.5, 0.203]], "relaxed_in": "r²SCAN+rVV10", "starting_structure": "a calculated one from the Alexandria database"}, "ground_state": {"method": "r²SCAN+rVV10", "program": "dft", "energy_above_hull_meV_per_atom": 0, "magnetic_order": "none"}, "notes_on_the_results": {"notes": ["Every transition is moved up by 0.88 eV, which without the coupling would make the least direct gap 2.04 eV, as in HSE06. The coupling narrows r²SCAN's least direct gap by 0.15 eV, to 1.01 eV, which the shift makes 1.89 eV. It narrows r²SCAN's band gap by 0.22 eV, and the same change turns the 1.43 eV in HSE06 into 1.21 eV.", "The absorption at 589 nm is rough: near that height above the edge, a sum on this k-mesh without the coupling is up to 50% off the converged absorption. The absorption that is given below without the coupling is the converged one.", "Some polarisation reaches 1 per μm at 2.04 eV, and at 2.14 eV all of them do, a spread of 0.10 eV. The first polarisation lies at 6° from c and the last nearly perpendicular to the bc plane, 87° apart.", "Up to 9 eV, the mean ε₂, smoothed by 0.1 eV, has peaks of 12 at 4.7 eV and 11 at 5.6 eV.", "Light of 589 nm lies above the direct gap, so the index there is the real part of a complex one, which we haven't tested and which can change fast with the wavelength. The mean index rises by 0.3697 from 656 to 486 nm, for an Abbe number of 5.9, which doesn't count, since the crystal absorbs at or near those wavelengths.", "Sunlight (AM1.5G) offers 39.4 mA/cm² above the band gap of 1.21 eV, of which a film 500 nm thick on a mirror, with no reflection at its front, absorbs 13.4 by direct transitions. With only the radiative loss of a perfect absorber with that gap, a film's efficiency would be 10.9%. With so indirect a gap a real film also absorbs with a phonon's help, as silicon does, and could be far more efficient.", "Without the coupling, by the same functional and shift, absorption would reach 1 per μm at 2.31 eV, which is 0.88 eV above its band gap of 1.43 eV; the spread between polarisations would be 0.10 eV; at 589 nm the absorption would be 0.05 per μm and the index 3.09; a film's efficiency would be 9.7%."]}, "run_times": {"this_property": ["r²SCAN single point, 2 runs (8 atoms): 10 s (50 k-points) and 30 s (180 k-points) on 4 vCPUs (Intel Xeon).", "r²SCAN single point with band energies (8 atoms, 100 k-points, bands at 193 k-points): 7 s on 16 vCPUs (AMD EPYC).", "r²SCAN single point with band energies (8 atoms, 100 k-points, bands at 30 k-points): 17 s on 4 vCPUs (Intel Xeon).", "HSE06 single point with band energies (8 atoms, 72 k-points, bands at 7 k-points): 98 s on 16 vCPUs (AMD EPYC).", "r²SCAN+SOC single point with band energies (8 atoms, 72 k-points, with a search for the band edges over many further k-points): 15 s on 16 vCPUs (Intel Xeon).", "r²SCAN+SOC single point with independent-particle optics (8 atoms, 250 k-points, 2,000-point k-mesh for the optics, 104 empty bands): 23 min on 32 vCPUs (Intel Xeon).", "r²SCAN single point with independent-particle optics (8 atoms, 250 k-points, 2,000-point k-mesh for the optics, 105 bands): 95 s on 16 vCPUs (Intel Xeon).", "r²SCAN single point with independent-particle optics (8 atoms, 140 k-points, 70-point k-mesh for the optics, 105 bands, k·p interpolation between the k-points): 80 s on 4 vCPUs (Intel Xeon).", "Together these used 13 vCPU-hours."]}}